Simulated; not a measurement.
{"formula": "CsCrF4", "space_group": "P-62m", "property": "a calculation that gave no result", "of": {"calculation": "magnetocrystalline anisotropy", "settings": {"functional": "r2SCAN", "self-consistent": false}}, "method": {"name": "magnetocrystalline anisotropy, for the crystal as relaxed in r²SCAN+U (U = 1 eV on Cr)", "program": "dft"}, "notes": ["The remaining notes are on the crystal's structure and ground state.", "In our tests on five chlorides and bromides, the gap in r²SCAN with a U was up to 1.5 eV too narrow. We have tested no fluoride, whose gap may be several eV too narrow.", "r²SCAN+U can choose the wrong magnetic order, or give one to a crystal that really has none."], "caution": "The crystal's structure or ground state is in some doubt; see the notes after the results.", "structure": {"cell": {"a": 9.609, "c": 3.881}, "sites": [["Cs", "3f", 0.4272, 0, 0], ["Cr", "3g", 0.7746, 0, 0.5], ["F", "3f", 0.7785, 0, 0], ["F", "3g", 0.1676, 0, 0.5], ["F", "6k", 0.1613, 0.7219, 0.5]], "relaxed_in": "r²SCAN+U (U = 1 eV on Cr)", "starting_structure": "a measured one from the Crystallography Open Database"}, "ground_state": {"method": "r²SCAN+U", "program": "dft", "energy_above_hull_meV_per_atom": 0, "magnetic_order": "antiferromagnetic"}, "notes_on_the_results": {"notes": ["The anisotropy is not settled, since the spins' response to spin–orbit coupling comes out unstable. An unstable response may be the method's fault, or the calculated collinear order may be no minimum.", "The remaining notes are on the crystal's structure and ground state.", "In its magnetic order, a distortion shifts atoms by up to 0.01 Å, which is averaged out in the structure that is given."]}, "run_times": {"this_calculation": ["r²SCAN single point with force-theorem magnetic anisotropy, stopped by an error, 3 runs (36 atoms, 3×3×3 k-mesh, spin-polarised): 86 s to 2.8 min each on 16 vCPUs (AMD EPYC), summing to 6.5 min."]}}